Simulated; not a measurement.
{"material": "amorphous In₇₀Mg₂₀Sn₁₀ oxide", "nominal_atomic_percent": {"In": 28.57, "Mg": 8.16, "O": 59.18, "Sn": 4.08}, "how_its_cells_were_made": "The learned potential PET-MAD-S 1.6 cooled 6 melts of about 98 atoms (starting temperature 3400 to 3700 K) at 74 to 240 K/ps, with its pressure corrected to DFT's, to 45% of their starting temperature, and then to 300 K in a few ps. VASP, in r²SCAN+rVV10 without spin, then relaxed each glass's atoms and volume at 0 K. Springs kept the hot anions from pairing. So fast a quench leaves more disorder than a real glass has, and the composition may really crystallise or unmix.", "cell": "Number 6 of 6. One cell's values scatter about the glass's.", "atoms_in_the_cell": {"In": 28, "Mg": 8, "O": 58, "Sn": 4}, "structure": {"method": "A learned potential's quench, last relaxed in r²SCAN+rVV10 by our DFT code.", "cubic_cell_side_angstrom": 10.816, "positions_angstrom": {"In": [[3.01, 3.15, 3.9], [5.27, 4.88, 5.84], [9.04, 7.42, 10.42], [6.59, 1.47, 0.37], [3.45, 0.05, 1.78], [9.51, 10.37, 10.32], [6.82, 7.46, 8.29], [2.89, 0.25, 6.3], [4.0, 7.42, 0.16], [6.61, 7.17, 2.93], [3.89, 5.3, 8.52], [0.25, 2.06, 1.5], [1.3, 7.96, 8.28], [2.92, 3.34, 0.2], [0.13, 4.85, 2.51], [4.2, 8.05, 6.21], [8.63, 10.32, 3.02], [1.69, 3.42, 7.34], [10.27, 10.22, 7.03], [1.34, 6.28, 5.65], [4.37, 9.92, 8.98], [8.53, 4.52, 0.21], [6.48, 10.17, 5.53], [5.43, 4.29, 1.14], [8.91, 7.8, 5.29], [1.4, 8.79, 0.73], [3.41, 6.37, 3.43], [7.93, 4.11, 3.32]], "Mg": [[5.79, 1.28, 3.16], [1.11, 9.05, 4.23], [5.15, 2.01, 8.4], [0.74, 5.41, 10.21], [1.55, 0.79, 9.43], [7.29, 10.44, 8.14], [6.68, 9.38, 0.41], [9.5, 7.48, 2.33]], "O": [[0.49, 9.84, 8.94], [9.57, 1.08, 6.01], [7.35, 0.83, 4.23], [3.65, 4.41, 2.26], [8.36, 9.45, 6.56], [10.49, 6.74, 8.93], [10.09, 4.23, 9.45], [4.88, 2.76, 10.51], [4.61, 7.39, 2.09], [0.54, 1.89, 8.07], [8.09, 0.01, 1.01], [10.37, 0.75, 3.0], [5.52, 10.77, 1.59], [2.95, 9.17, 7.58], [6.53, 2.74, 2.11], [8.16, 6.51, 6.8], [5.5, 8.29, 9.92], [1.0, 3.0, 3.35], [3.18, 9.6, 10.75], [8.55, 3.43, 7.43], [5.84, 9.14, 7.37], [9.99, 8.79, 3.69], [10.22, 8.84, 0.75], [3.17, 4.87, 5.07], [4.41, 5.44, 10.5], [2.02, 9.53, 2.52], [8.01, 8.97, 9.48], [1.1, 4.05, 0.84], [2.2, 1.38, 0.6], [3.88, 1.42, 3.36], [0.14, 8.02, 6.28], [9.31, 3.15, 4.61], [9.42, 3.54, 1.87], [5.23, 6.43, 7.34], [1.95, 7.11, 10.42], [1.0, 10.64, 5.46], [7.27, 8.85, 4.07], [2.02, 2.23, 5.66], [1.14, 6.29, 3.47], [10.55, 1.35, 10.48], [10.03, 6.08, 0.93], [7.91, 2.73, 10.14], [7.9, 5.9, 9.43], [6.57, 1.18, 6.89], [5.33, 6.56, 4.55], [6.6, 3.59, 4.92], [8.62, 6.24, 3.71], [2.19, 4.2, 9.19], [5.99, 0.36, 9.48], [4.4, 10.07, 5.26], [2.65, 7.79, 4.85], [2.51, 6.47, 7.43], [8.95, 0.5, 8.53], [7.77, 8.03, 1.39], [4.49, 3.64, 7.39], [0.21, 4.82, 6.65], [7.09, 5.33, 1.69], [3.36, 0.96, 8.28]], "Sn": [[7.91, 2.26, 5.83], [9.54, 2.35, 8.91], [0.1, 1.72, 4.7], [9.39, 5.32, 7.83]]}}, "density": {"method": "The volume that VASP's r²SCAN+rVV10 gave after the learned potential's quench.", "known_error": "It was 4% from the measured density (root mean square) in 45 oxide glasses and dense films.", "g_per_cm3": 6.32}, "thermal_conductivity": {"method": "Calculated by the harmonic theory of Allen and Feldman, in r²SCAN+rVV10 without spin, by our plane-wave PAW DFT code. That relaxed the cell's atoms again at its volume, to 0.003 eV/Å, and found its force constants by perturbation theory, at 500 eV and Γ. They were interpolated to 4×4×4 wavevectors, with the long-ranged forces of the Born charges. A mode's diffusivity sums its couplings to the others by the heat flux, and we gave that sum's delta function a Gaussian's standard deviation of 1.1 meV, which is four spacings of the lower half of the modes. The modes have Bose–Einstein statistics, and the structure is frozen at every temperature. Anharmonicity, the long free paths of sound waves, any electrons' heat and a film's interfaces are left out.", "known_error": "It usually reads low, and it failed its check on films. For about 55 bulk oxide glasses at room temperature, it gave a median 0.8 of the measured value, and 0.65 to 1.1 for eight in ten. About a quarter of those were measured as diffusivities, which we multiplied by our own heat capacities. For 19 oxide and nitride films the median was 0.8 too, but that range was 0.5 to 1.6, and it predicted the changes between one laboratory's films no better than assuming none. In–Zn and In–Ga–Zn oxides read 0.45 to 0.75, and no oxide of Hf or Zr could be checked. Other temperatures are nearly unchecked, and the cold values can be much lower still, as Si₃N₄'s was at 100 K.", "at_300_k_w_per_m_k": 0.775, "along_x_y_and_z_at_300_k_w_per_m_k": [0.787, 0.741, 0.797], "by_temperature_w_per_m_k": {"100 K": 0.415, "150 K": 0.559, "200 K": 0.66, "250 K": 0.728, "300 K": 0.775, "400 K": 0.831, "500 K": 0.861, "600 K": 0.879}}, "dielectric_response": {"method": "Perturbation theory in r²SCAN+rVV10 by our DFT code, on a shifted 2×2×2 mesh, with the ions' part from the harmonic modes at Γ. One soft mode can dominate that part in a cell.", "known_error": "These weren't themselves checked against measurements. In 356 oxide cells both constants were a median 2% above those of a method in VASP, whose static constant erred by about 25% against measured oxides. That one was 1.6 to 1.8 times too high for five of nine films with much La or Zr, and only 0.4 to 0.6 of the four highest measured constants, those of Nb₂O₅, SrTa₂O₆, LaLuO₃ and a bismuth borate.", "electronic_dielectric_constant": 4.23, "static_dielectric_constant": 14.7, "mean_born_charges_e": {"In": 3.2, "Mg": 2.11, "O": -2.11, "Sn": 4.03}}, "notes_on_the_results": {"remarks": ["3 of the 6 melts showed Bragg peaks at first, and ended amorphous only when cooled again, faster."]}, "run_times": ["r²SCAN+rVV10 relaxation, perturbation theory with a field and Allen–Feldman sums in our DFT code (98 atoms): 652 s on 16 vCPUs (AMD EPYC)."]}